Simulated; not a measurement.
{"formula": "C9H8Br2O3", "space_group": "P2_1", "property": "orbital make-up of the electronic states", "method": {"name": "r²SCAN+rVV10, with Löwdin's projections of the states", "program": "our DFT code", "known_error": "In our tests on 61 crystals, our DFT code and VASP agreed within 0.05 eV on a centre and 1 point on a share nine times in ten, but another choice of orbitals often changes a share by 10 to 60% of itself, and typically moves a centre by 0.1 eV, or by 0.3 for an early metal's d and 0.7 for a metal's p."}, "notes": ["Our DFT code projects the states on free atoms' orbitals, made orthogonal by Löwdin's method, and our own script averages over energy, so counts and shares are approximate.", "A shell's centre is the mean energy of the middle 80% of its filled states, over all its element's atoms, and its marks are the means around their 10% and 90% points. Its count includes its share of the bonds, so a formally empty shell has one too.", "What a shell has below the lowest energy that is counted, as in the 2s bands of N, O and F, is left out, so its count can be short.", "Energies are from the valence-band top, and states are counted down to −12 eV. A shell may have gaps between its marks, so its centre is a mean and needn't be a level. Weight in a distant band can pull a mark far out, and the centre too.", "The shares of the highest filled and the lowest empty state are means over any states that are degenerate with them. Those within 0.3 eV can differ, since a flatter band nearby can outweigh that state.", "The rest of the states lies in shells that aren't named, such as most elements' outer s, or in no orbital, as between the atoms.", "These states are calculated without spin–orbit coupling, which would split Br 4p.", "The remaining notes are on the crystal's structure and ground state.", "In a crystal of molecules, the gap in r²SCAN+rVV10 was typically 35 to 45% narrower than by G₀W₀ in our tests."], "structure": {"cell": {"a": 6.881, "b": 8.096, "c": 8.583, "beta": 98.11}, "sites": [["C", "2a", 0.0018, 0, 0.3817], ["C", "2a", 0.1645, 0.0937, 0.3262], ["C", "2a", 0.1846, 0.255, 0.305], ["C", "2a", 0.2697, 0.0949, 0.9897], ["C", "2a", 0.2842, 0.9677, 0.0923], ["C", "2a", 0.2977, 0.267, 0.0472], ["C", "2a", 0.3399, 0.0069, 0.2682], ["C", "2a", 0.3644, 0.2799, 0.2248], ["C", "2a", 0.4287, 0.8673, 0.3703], ["H", "2a", 0.0719, 0.4261, 0.7167], ["H", "2a", 0.061, 0.9098, 0.4716], ["H", "2a", 0.0853, 0.3529, 0.3255], ["H", "2a", 0.2513, 0.6155, 0.6302], ["H", "2a", 0.3251, 0.7659, 0.3739], ["H", "2a", 0.4485, 0.3929, 0.2513], ["H", "2a", 0.4397, 0.3208, 0.6723], ["H", "2a", 0.4686, 0.9154, 0.4891], ["O", "2a", 0.1329, 0.6043, 0.555], ["O", "2a", 0.2613, 0.3876, 0.9639], ["O", "2a", 0.4815, 0.1388, 0.2727], ["Br", "2a", 0.1981, 0.0732, 0.7706], ["Br", "2a", 0.2397, 0.7478, 0.0316]], "relaxed_in": "r²SCAN+rVV10", "starting_structure": "a measured one from the Crystallography Open Database"}, "values": {"filled_shells": {"C 2p": {"electrons_per_atom": 2.6, "centre_eV": -5.12, "lower_mark_eV": -9.0, "upper_mark_eV": -1.2}, "H 1s": {"electrons_per_atom": 0.6, "centre_eV": -5.26, "lower_mark_eV": -8.9, "upper_mark_eV": -2.4}, "O 2p": {"electrons_per_atom": 4.5, "centre_eV": -3.81, "lower_mark_eV": -7.8, "upper_mark_eV": -0.8}, "Br 4p": {"electrons_per_atom": 4.9, "centre_eV": -2.64, "lower_mark_eV": -5.9, "upper_mark_eV": -0.9}}, "shares_within_0.3_eV_of_the_valence_band_top_percent": {"C 2p": 59, "O 2p": 18, "Br 4p": 15, "H 1s": 5, "the rest": 3}, "shares_within_0.3_eV_of_the_conduction_band_bottom_percent": {"C 2p": 69, "O 2p": 20, "Br 4p": 6, "H 1s": 1, "the rest": 4}, "shares_of_the_highest_filled_state_percent": {"C 2p": 59, "Br 4p": 20, "O 2p": 14, "H 1s": 4, "the rest": 3}, "shares_of_the_lowest_empty_state_percent": {"C 2p": 70, "O 2p": 20, "Br 4p": 4, "H 1s": 1, "the rest": 4}}, "ground_state": {"method": "r²SCAN+rVV10", "program": "our DFT code", "energy_above_hull_meV_per_atom": 345, "magnetic_order": "none"}, "run_times": {"this_property": ["Our DFT code, r²SCAN+rVV10 single point with density of states (44 atoms, 36 k-points, 392-point k-mesh for the density of states): 2.1 min on 16 vCPUs (AMD EPYC)."]}}